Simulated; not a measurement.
{"title": "On β-ZrF₄(100), one Zr atom takes 4 acac in exchange for the surface's halide", "sort": "ligand exchange", "process": "A model of a step in thermal atomic layer etching. Materials and reagents are varied systematically, so this pair needn't be a known or workable etch.", "surface": "β-ZrF₄(100). The reacting atom is one of the top Zr atoms, chosen for its low coordination. It starts with 6 F as neighbours, of which 1 F is terminal.", "notation": "Each energy is that of its equation's right side less the left, so it's negative where energy is released. What isn't in square brackets is a gas. acac is acetylacetonate.", "series": [{"series": "On fluorides and fluorinated surfaces, a metal atom takes 4 acac in exchange for the surface's halide", "what_changes": "the surface", "here": "β-ZrF₄(100)"}, {"series": "On surfaces of ZrF₄, a metal atom takes 4 acac in exchange for the surface's halide", "what_changes": "the face or the site", "here": "β-ZrF₄(100)"}, {"series": "On β-ZrF₄(100), one Zr atom takes 4 of an anionic ligand in exchange for the surface's halide", "what_changes": "the ligand", "here": "acac"}, {"series": "On β-ZrF₄(100), one Zr atom takes one acac after another", "what_changes": "their number", "here": 4}, {"series": "On fluorides and fluorinated surfaces, a metal atom takes as many acac as its valence", "what_changes": "the surface", "here": "β-ZrF₄(100)"}], "method": {"slab": "The slab was cut from the crystal, at r²SCAN+rVV10's lattice, as a stoichiometric and nonpolar one whose ending the learned potential PET-MAD chose. Both its sides were relaxed in r²SCAN+rVV10 before its lowest atoms were held. For this record DFT relaxed all but the 54 held atoms of the slab's 160 (Zr₃₂F₁₂₈), in a periodic cell of 12.59 by 12.59 Å at 75° (1.54 nm²) that is 32.5 Å high.", "dft": "Plane-wave PAW DFT in our DFT code, with a cutoff of 570 eV (around which the plane waves fade out), the Γ point alone, Gaussian smearing of 0.02 eV and a dipole correction. Each gas is one molecule in a box, at the same cutoff. Structures were converged on r²SCAN+rVV10's own forces, to 0.03 eV/Å unless a doubt says otherwise, by our optimiser, in which a learned potential only chooses the next point. Each energy is then a single point with a search for lower electronic states, magnetic ones included. The values in HSE06-D3(BJ), rev-vdW-DF2, RPBE and ωB97M-V are such single points on r²SCAN+rVV10's structures, and not those methods' own minima or saddles. RPBE has no dispersion term, so can put a state that dispersion binds, as it does a large adsorbed molecule, far too high.", "search": "Each changed surface was searched with the potential PET-MAD-S 1.6, learned from r²SCAN without spin, with D3(BJ) added, in 432 to 768 relaxations from random starts, short hot dynamics, ligands placed anew and hops of anions. Only forms in which every ligand is whole and bonded to the reacting atom, and no other metal atom has moved by over 1.6 Å, were counted. Those counts include a deeper search, from new starts and with more moves of anions, for the surface with 3 acac on its Zr atom and 3 F fewer, the surface with 4 acac on its Zr atom and 4 F fewer and the surface without its Zr atom and 4 F. The vacancy was also searched without the limit on moves, which gained 0.1 eV at most. Molecules' shapes and spins were searched with the learned potential OrbMol-v2. DFT relaxed the lowest one or few of each, and its own lowest is given. A lower form may exist.", "crystal": "The bulk crystal is ZrF₄ in the space group C2/c, relaxed in r²SCAN+rVV10, with a 3×3×4 mesh of k-points."}, "known_errors": ["This sort missed our check against the temperatures at which chlorosilanes and TiCl₄ begin to etch fluoride powders, which tests only an order. Over 17 cases, the energy of an atom's whole removal from one flat face in r²SCAN+rVV10 put 28 of 38 like pairs (74%) in the measured order, where the mark was 75% and chance gives 50%. Those cases rest on seven slabs, and no other ligand or sort of surface was tested.", "A search with twice the effort and another seed led DFT to a form of one of the changed surfaces over 0.1 eV lower in 11 of 46 repeated cases (by up to 1.33 eV). Those repeats were made without any deeper search. On halides, slabs with 1.5 to 2.1 times the atoms changed 12 cases' energies by 0.076 eV on average (2.1% of their mean size), and by at most 0.22. VASP, on the same structures and where it found the same total moments, changed 26 cases' energies by 0.035 eV on average (1.3% of their mean size), and by at most 0.18. A finer k-mesh changed 24 cases' energies by 0.007 eV on average (0.2% of their mean size), and by at most 0.08.", "With two or more ligands on the atom, one search alone can miss a far lower form. ", "Molecules and crystals passed our check of the changes between like cases, against measured or tabulated enthalpies, which include the vibrations that these energies lack. r²SCAN+rVV10's mean errors, with their shares of the enthalpies' mean size, were 0.17 eV (5%) for 19 sublimations of halides, 0.10 eV (9%) for 13 gaseous dimers and adducts, 0.31 eV (33%) for 9 gas reactions that each exchange two to four F for Cl (half of it from InF₃ alone) and 0.33 eV (35%) for 4 reactions that form gaseous acetylacetonates. In the first two groups its values mostly lie above the enthalpies. On r²SCAN+rVV10's structures the four shares were 4, 8, 50 and 52% in HSE06-D3(BJ); 11, 10, 39 and 46% in rev-vdW-DF2; 43, 42, 41 and 53% in RPBE; 4, 5, 35 and 24% in ωB97M-V.", "Energies are electronic ones, extrapolated to no smearing, with no zero-point, thermal or entropy terms and no spin–orbit coupling. They hold for this slab and coverage, and the slab's size wasn't varied for this case.", "These are differences between minima. No barrier was calculated, nor any decomposition of the ligands, and each gas is the one written molecule, though some would condense or form larger ones."], "doubts": ["Some of these results are doubtful; see the notes after them."], "values": [{"quantity": "energy to take up the last ligand from its acid", "definition": "[the surface with 3 acac on its Zr atom and 3 F fewer] + Hacac → [the surface with 4 acac on its Zr atom and 4 F fewer] + HF", "eV": {"r²SCAN+rVV10": 0.79, "HSE06-D3(BJ)": 0.85, "rev-vdW-DF2": 0.63, "RPBE": 1.35, "ωB97M-V": 0.64}, "agreement": "The 4 methods with dispersion agree on the sign, and span 0.22 eV, or 28% of r²SCAN+rVV10's value. RPBE, without dispersion, has the same sign as r²SCAN+rVV10."}, {"quantity": "energy for the atom to leave with its ligands", "definition": "[the surface with 4 acac on its Zr atom and 4 F fewer] → [the surface without its Zr atom and 4 F] + Zr(acac)₄", "eV": {"r²SCAN+rVV10": 3.94, "HSE06-D3(BJ)": 3.55, "rev-vdW-DF2": 2.89, "RPBE": -1.77, "ωB97M-V": 4.15}, "agreement": "The 4 methods with dispersion agree on the sign, and span 1.26 eV, or 32% of r²SCAN+rVV10's value. RPBE, without dispersion, has the opposite sign to r²SCAN+rVV10."}, {"quantity": "energy for the atom to leave as its plain halide", "definition": "[the starting surface] → [the surface without its Zr atom and 4 F] + ZrF₄", "eV": {"r²SCAN+rVV10": 3.45, "HSE06-D3(BJ)": 3.1, "rev-vdW-DF2": 2.56, "RPBE": 0.65, "ωB97M-V": 3.49}, "agreement": "The 4 methods with dispersion agree on the sign, and span 0.93 eV, or 27% of r²SCAN+rVV10's value. RPBE, without dispersion, has the same sign as r²SCAN+rVV10."}, {"quantity": "energy of the whole removal from this site", "definition": "[the starting surface] + 4 Hacac → [the surface without its Zr atom and 4 F] + Zr(acac)₄ + 4 HF", "eV": {"r²SCAN+rVV10": 3.52, "HSE06-D3(BJ)": 3.27, "rev-vdW-DF2": 3.0, "RPBE": 2.63, "ωB97M-V": 3.22}, "agreement": "The 4 methods with dispersion agree on the sign, and span 0.52 eV, or 15% of r²SCAN+rVV10's value. RPBE, without dispersion, has the same sign as r²SCAN+rVV10."}, {"quantity": "energy of the whole removal from the bulk crystal", "definition": "[one Zr atom's share of the bulk crystal] + 4 Hacac → Zr(acac)₄ + 4 HF", "eV": {"r²SCAN+rVV10": 2.66, "HSE06-D3(BJ)": 2.46, "rev-vdW-DF2": 2.33, "RPBE": 2.35, "ωB97M-V": 2.35}, "agreement": "The 4 methods with dispersion agree on the sign, and span 0.33 eV, or 12% of r²SCAN+rVV10's value. RPBE, without dispersion, has the same sign as r²SCAN+rVV10."}, {"quantity": "energy to take up the last ligand from another reagent", "definition": "[the surface with 3 acac on its Zr atom and 3 F fewer] + Sn(acac)₂ → [the surface with 4 acac on its Zr atom and 4 F fewer] + SnF(acac)", "eV": {"r²SCAN+rVV10": 0.57, "HSE06-D3(BJ)": 0.62, "rev-vdW-DF2": 0.37, "RPBE": 0.78, "ωB97M-V": 0.49}, "agreement": "The 4 methods with dispersion agree on the sign, and span 0.25 eV, or 44% of r²SCAN+rVV10's value. RPBE, without dispersion, has the same sign as r²SCAN+rVV10."}, {"quantity": "energy of the whole removal from this site by that reagent", "definition": "[the starting surface] + 4 Sn(acac)₂ → [the surface without its Zr atom and 4 F] + Zr(acac)₄ + 4 SnF(acac)", "eV": {"r²SCAN+rVV10": 2.61, "HSE06-D3(BJ)": 2.36, "rev-vdW-DF2": 1.96, "RPBE": 0.36, "ωB97M-V": 2.63}, "agreement": "The 4 methods with dispersion agree on the sign, and span 0.67 eV, or 26% of r²SCAN+rVV10's value. RPBE, without dispersion, has the same sign as r²SCAN+rVV10."}], "notes": ["In the search for the surface with 3 acac on its Zr atom and 3 F fewer, the learned potential met a form 0.61 eV below its own lowest, in which a ligand was no longer bonded to the reacting atom, and which DFT didn't calculate. That form was passed over, so the state may be metastable.", "In the search for the surface with 4 acac on its Zr atom and 4 F fewer, the learned potential met a form 1.05 eV below its own lowest, in which a ligand was no longer bonded to the reacting atom, and which DFT didn't calculate. That form was passed over, so the state may be metastable.", "With 4 acac, the Zr atom has moved 2.8 Å from its site, and is already partly removed."], "states": {"about": "All of these are r²SCAN+rVV10's, unless a key names another method. An atom's number is its place in the cell, and a bonded neighbour is any atom within about 1.3 times the sum of the covalent radii. A slab's gap and edges are those of the whole thin slab at its k-points, surface states and underside included, so they aren't the material's own. Where a molecule has no bound empty level, its LUMO is a state of its box. The dipole is the whole cell's, and is positive where its positive end is on top. Numbers differ from state to state. Positions are those of the reacting atom, its ligands and their bonded neighbours, or of the atoms around a vacancy, with the vacuum along +z.", "each": [{"state": "the starting surface", "formula": "Zr₃₂F₁₂₈", "bonded_neighbours_Å": {"Zr25": "F143 1.87, F133 2.02, F110 2.03, F119 2.04, F124 2.05, F116 2.12"}, "bonds_that_tie_it_to_the_surface_Å": {"Zr25": [2.02, 2.03, 2.04, 2.05, 2.12]}, "bader_charges_e": {"Zr25": 2.88}, "gap_eV": {"r²SCAN+rVV10": 5.56, "HSE06-D3(BJ)": 7.06}, "band_edges_from_the_vacuum_eV": {"r²SCAN+rVV10": {"highest_filled": -10.82, "lowest_empty": -5.26}, "HSE06-D3(BJ)": {"highest_filled": -11.98, "lowest_empty": -4.92}}, "dipole_e_Å": 0.01, "positions_Å": "Zr25 15.18 11.83 17.91; F110 17.09 11.22 18.23; F116 15.98 12.85 16.23; F119 13.26 11.81 17.20; F124 15.23 10.32 16.52; F133 14.82 13.74 18.44; F143 14.66 11.03 19.52"}, {"state": "the surface with 3 acac on its Zr atom and 3 F fewer", "formula": "Zr₃₂C₁₅H₂₁O₆F₁₂₅", "other_starts_relaxed_by_dft_lie_higher_by_eV": [0.2, 0.43], "bonded_neighbours_Å": {"Zr25": "O158 2.10, O172 2.11, O192 2.14, F142 2.11, F110 2.13, F132 2.15, F123 2.17, F116 2.17"}, "bonds_that_tie_it_to_the_surface_Å": {"Zr25": [2.11, 2.13, 2.15, 2.17, 2.17]}, "ligands'_bonds_to_metal_atoms_Å": ["acac: O158–Zr25 2.10, O164–Zr24 2.07", "acac: O172–Zr25 2.11, O178–Zr21 2.05", "acac: O186–Zr23 2.00, O192–Zr25 2.14"], "rise_from_its_starting_place_Å": 0.12, "bader_charges_e": {"Zr25": 2.9, "O158": -1.25, "O164": -1.26, "O172": -1.25, "O178": -1.26, "O186": -1.25, "O192": -1.25, "sum over the ligands": -1.76}, "gap_eV": {"r²SCAN+rVV10": 3.11, "HSE06-D3(BJ)": 3.99}, "dipole_e_Å": 2.04}, {"state": "the surface with 4 acac on its Zr atom and 4 F fewer", "formula": "Zr₃₂C₂₀H₂₈O₈F₁₂₄", "other_starts_relaxed_by_dft_lie_higher_by_eV": [0.07, 0.15, 0.44, 0.46, 0.81, 1.04], "bonded_neighbours_Å": {"Zr25": "O205 2.10, O171 2.13, O199 2.17, O185 2.19, O177 2.20, O157 2.26, F132 2.16, F142 2.17"}, "bonds_that_tie_it_to_the_surface_Å": {"Zr25": [2.16, 2.17]}, "ligands'_bonds_to_metal_atoms_Å": ["acac: O157–Zr24 2.21, O157–Zr25 2.26, O163–Zr24 2.11", "acac: O171–Zr25 2.13, O177–Zr25 2.20", "acac: O185–Zr23 2.27, O185–Zr25 2.19, O191–Zr23 2.22", "acac: O199–Zr25 2.17, O205–Zr25 2.10"], "rise_from_its_starting_place_Å": 1.75, "bader_charges_e": {"Zr25": 2.77, "O157": -1.26, "O163": -1.24, "O171": -1.24, "O177": -1.25, "O185": -1.27, "O191": -1.21, "O199": -1.25, "O205": -1.23, "sum over the ligands": -2.37}, "gap_eV": {"r²SCAN+rVV10": 3.3, "HSE06-D3(BJ)": 4.15}, "band_edges_from_the_vacuum_eV": {"r²SCAN+rVV10": {"highest_filled": -5.54, "lowest_empty": -2.24}, "HSE06-D3(BJ)": {"highest_filled": -6.03, "lowest_empty": -1.88}}, "dipole_e_Å": 2.85, "positions_Å": "Zr23 11.17 11.18 17.18; Zr24 13.89 15.72 17.82; Zr25 13.24 12.80 19.66; F132 12.55 14.23 18.18; F142 13.08 11.76 17.76; O157 14.90 13.93 18.64; C158 16.18 13.82 18.96; C159 16.74 12.46 18.86; C160 16.93 14.89 19.40; C161 16.33 16.12 19.74; C162 16.97 17.06 20.70; O163 15.18 16.46 19.32; H164 16.03 11.71 19.18; H165 17.68 12.36 19.41; H166 16.90 12.26 17.80; H167 17.96 14.71 19.68; H168 17.98 16.75 20.98; H169 16.33 17.13 21.59; H170 17.00 18.05 20.25; O171 12.29 12.53 21.54; C172 12.20 13.22 22.61; C173 11.69 12.47 23.80; C174 12.50 14.58 22.70; C175 12.84 15.36 21.58; C176 12.86 16.84 21.67; O177 13.07 14.85 20.44; H178 10.70 12.07 23.57; H179 11.63 13.09 24.69; H180 12.34 11.61 23.99; H181 12.33 15.08 23.64; H182 13.71 17.24 21.11; H183 12.86 17.20 22.70; H184 11.96 17.22 21.16; O185 11.17 12.35 19.11; C186 10.10 12.50 19.92; C187 9.77 13.90 20.28; C188 9.43 11.41 20.36; C189 9.79 10.11 19.91; C190 9.55 8.93 20.79; O191 10.33 9.92 18.79; H192 8.85 13.95 20.86; H193 9.63 14.49 19.37; H194 10.58 14.38 20.83; H195 8.64 11.52 21.08; H196 8.49 8.69 20.77; H197 9.83 9.17 21.82; H198 10.10 8.07 20.41; O199 14.85 12.96 21.10; C200 15.47 12.12 21.84; C201 16.47 12.72 22.78; C202 15.30 10.74 21.77; C203 14.48 10.13 20.81; C204 14.45 8.65 20.66; O205 13.77 10.80 19.99; H206 17.26 13.19 22.19; H207 16.90 11.99 23.45; H208 15.99 13.52 23.35; H209 15.90 10.11 22.41; H210 14.95 8.40 19.72; H211 13.41 8.31 20.57; H212 14.96 8.14 21.48"}, {"state": "Hacac", "formula": "C₅H₈O₂", "bonded_neighbours_Å": {"H1": "O8 1.03"}, "bader_charges_e": {"H1": 0.65, "O8": -1.2}}, {"state": "HF", "formula": "HF", "bonded_neighbours_Å": {"H1": "F2 0.92"}, "bader_charges_e": {"H1": 0.72, "F2": -0.72}}, {"state": "the surface without its Zr atom and 4 F", "formula": "Zr₃₁F₁₂₄", "other_starts_relaxed_by_dft_lie_higher_by_eV": [0.0, 0.06, 0.11, 0.2], "bonded_neighbours_Å": {"F121": "Zr27 1.91", "F129": "Zr24 1.89", "F109": "Zr21 1.89", "Zr24": "F139 1.89, F129 1.89, F114 2.02, F115 2.12, F140 2.15, F120 2.17", "Zr21": "F109 1.89, F137 1.89, F138 2.05, F110 2.08, F112 2.13, F124 2.15", "Zr23": "F144 1.86, F111 2.04, F113 2.07, F116 2.07, F132 2.08, F123 2.09", "Zr26": "F89 2.03, F69 2.04, F120 2.05, F91 2.05, F67 2.09, F131 2.10, F128 2.11", "F116": "Zr23 2.07, Zr7 2.21"}, "gap_eV": {"r²SCAN+rVV10": 5.34, "HSE06-D3(BJ)": 6.87}, "dipole_e_Å": -0.05, "positions_Å": "Zr21 18.72 9.60 18.00; Zr23 11.12 11.19 16.97; Zr24 13.94 15.61 17.89; Zr26 16.74 14.57 15.05; F109 17.22 10.01 19.06; F116 12.07 10.85 15.17; F121 15.20 10.43 16.27; F129 13.27 13.93 18.42"}, {"state": "Zr(acac)₄", "formula": "ZrC₂₀H₂₈O₈", "other_starts_relaxed_by_dft_lie_higher_by_eV": [0.0], "bonded_neighbours_Å": {"Zr1": "8 O at 2.17 to 2.21"}, "bader_charges_e": {"Zr1": 2.77, "O2": -1.23, "O8": -1.24, "O16": -1.23, "O22": -1.24, "O30": -1.24, "O36": -1.23, "O44": -1.24, "O50": -1.23}, "homo_lumo_gap_eV": {"r²SCAN+rVV10": 3.53, "HSE06-D3(BJ)": 4.34}, "positions_Å": "Zr1 10.22 11.51 10.93; O2 8.44 10.27 10.88; C3 8.18 9.09 11.27; C4 6.73 8.77 11.44; C5 9.15 8.11 11.50; C6 10.51 8.33 11.24; C7 11.49 7.20 11.35; O8 10.99 9.44 10.87; H9 6.55 7.73 11.71; H10 6.20 9.01 10.52; H11 6.32 9.42 12.22; H12 8.83 7.12 11.80; H13 12.01 7.07 10.40; H14 11.02 6.26 11.64; H15 12.25 7.47 12.09; O16 8.80 12.82 11.92; C17 8.42 14.01 11.73; C18 7.12 14.38 12.38; C19 9.14 14.96 11.00; C20 10.41 14.69 10.48; C21 11.21 15.78 9.83; O22 10.97 13.56 10.53; H23 6.33 13.76 11.95; H24 7.16 14.15 13.44; H25 6.86 15.43 12.24; H26 8.74 15.96 10.92; H27 12.17 15.88 10.35; H28 11.42 15.49 8.80; H29 10.69 16.74 9.84; O30 8.93 12.23 9.29; C31 9.16 12.71 8.14; C32 8.01 13.39 7.47; C33 10.40 12.62 7.49; C34 11.46 11.87 8.01; C35 12.72 11.69 7.22; O36 11.43 11.28 9.13; H37 7.68 14.22 8.10; H38 8.26 13.77 6.48; H39 7.17 12.70 7.40; H40 10.51 13.06 6.51; H41 12.67 12.17 6.24; H42 13.55 12.11 7.79; H43 12.92 10.63 7.10; O44 10.01 10.83 13.02; C45 10.82 10.33 13.85; C46 10.19 9.68 15.05; C47 12.21 10.36 13.72; C48 12.84 11.08 12.70; C49 14.33 11.20 12.67; O50 12.22 11.68 11.77; H51 9.56 10.40 15.56; H52 10.93 9.28 15.75; H53 9.54 8.87 14.71; H54 12.82 9.91 14.49; H55 14.70 10.76 11.74; H56 14.81 10.72 13.52; H57 14.61 12.26 12.64"}, {"state": "ZrF₄", "formula": "ZrF₄", "bonded_neighbours_Å": {"Zr1": "F5 1.90, F3 1.90, F2 1.90, F4 1.90"}, "bader_charges_e": {"Zr1": 2.75, "F5": -0.69}}, {"state": "Sn(acac)₂", "formula": "SnC₁₀H₁₄O₄", "bonded_neighbours_Å": {"Sn1": "O8 2.15, O22 2.15, O2 2.26, O16 2.26"}, "bader_charges_e": {"Sn1": 1.45, "O22": -1.25}}, {"state": "SnF(acac)", "formula": "SnC₅H₇O₂F", "bonded_neighbours_Å": {"Sn1": "F2 1.96, O9 2.13, O3 2.13"}, "bader_charges_e": {"Sn1": 1.44, "F2": -0.76, "O9": -1.25}}]}, "notes_on_the_results": {"doubts": ["In the surface with 3 acac on its Zr atom and 3 F fewer the ligands come within 2.7 Å of their periodic images, so its energy is that of a crowded layer.", "In the surface with 4 acac on its Zr atom and 4 F fewer the ligands come within 2.5 Å of their periodic images, so its energy is that of a crowded layer."]}, "run_times": ["r²SCAN+rVV10 relaxation in our DFT code, with the learned potential PET-MAD choosing the steps, 21 runs (155 to 212 atoms): 52 to 479 s each on 16 vCPUs (AMD EPYC, Intel Xeon).", "r²SCAN+rVV10 single point in our DFT code, with a search for lower electronic states, 21 runs (155 to 212 atoms): 105 to 1,108 s each on 16 vCPUs (AMD EPYC, Intel Xeon).", "search for low forms with the learned potential PET-MAD and D3(BJ), 9 runs (155 to 212 atoms): 2,360 to 17,371 s each on 16 vCPUs (AMD EPYC, Intel Xeon).", "search for low forms with the learned potential PET-MAD and D3(BJ), 3 runs (155 to 160 atoms): 2,904 to 3,748 s each on 32 vCPUs (AMD EPYC).", "rev-vdW-DF2 single point in our DFT code, with a search for lower electronic states, 5 runs (155 to 212 atoms): 51 to 234 s each on 16 vCPUs (AMD EPYC, Intel Xeon).", "RPBE single point in our DFT code, with a search for lower electronic states, 5 runs (155 to 212 atoms): 42 to 212 s each on 16 vCPUs (AMD EPYC, Intel Xeon).", "HSE06-D3(BJ) single point in our DFT code, with a search for lower electronic states, 3 runs (155 to 199 atoms): 21 to 26 s each on one H200.", "ωB97M-V single point in our DFT code, with a search for lower electronic states, 2 runs (160 to 199 atoms): 59 to 76 s each on one H200.", "HSE06-D3(BJ) single point in our DFT code, with a search for lower electronic states (212 atoms): 1,532 s on 16 vCPUs (Intel Xeon).", "a run of our DFT code that needed more memory, 2 runs (57 to 212 atoms): 73 to 3,559 s each on 16 vCPUs (AMD EPYC, Intel Xeon).", "ωB97M-V single point in our DFT code, with a search for lower electronic states, 3 runs (155 to 212 atoms): 62 to 74 s each on one H100.", "search for a molecule's low forms with the learned potential OrbMol-v2, 6 runs (2 to 57 atoms): 13 to 932 s each on 8 vCPUs (AMD EPYC, Intel Xeon).", "r²SCAN+rVV10 relaxation of a molecule in our DFT code, with the learned potential OrbMol-v2 choosing the steps, 7 runs (2 to 57 atoms): 12 to 823 s each on 16 vCPUs (AMD EPYC).", "r²SCAN+rVV10 single point of a molecule in our DFT code, with a search for lower electronic states, 4 runs (2 to 16 atoms): 32 to 53 s each on 8 vCPUs (AMD EPYC).", "rev-vdW-DF2 single point of a molecule in our DFT code, with a search for lower electronic states, 4 runs (2 to 16 atoms): 18 to 34 s each on 8 vCPUs (AMD EPYC).", "RPBE single point of a molecule in our DFT code, with a search for lower electronic states, 4 runs (2 to 16 atoms): 9 to 20 s each on 8 vCPUs (AMD EPYC).", "HSE06-D3(BJ) single point of a molecule in our DFT code, with a search for lower electronic states, 4 runs (5 to 29 atoms): 12 to 19 s each on one H200.", "ωB97M-V single point of a molecule in our DFT code, with a search for lower electronic states, 4 runs (5 to 29 atoms): 14 to 29 s each on one H200.", "HSE06-D3(BJ) single point of a molecule in our DFT code, with a search for lower electronic states (2 atoms): 19 s on 8 vCPUs (AMD EPYC).", "ωB97M-V single point of a molecule in our DFT code, with a search for lower electronic states (2 atoms): 66 s on 8 vCPUs (AMD EPYC).", "HSE06-D3(BJ) single point in our DFT code, with a search for lower electronic states (155 atoms): 22 s on one H100.", "r²SCAN+rVV10 single point of a molecule in our DFT code, with a search for lower electronic states, 2 runs (29 to 57 atoms): 47 to 96 s each on 16 vCPUs (AMD EPYC).", "r²SCAN+rVV10 single point of a molecule in our DFT code, with a search for lower electronic states (57 atoms): 57 s on 32 vCPUs (AMD EPYC).", "rev-vdW-DF2 single point of a molecule in our DFT code, with a search for lower electronic states, 2 runs (29 to 57 atoms): 32 to 50 s each on 16 vCPUs (AMD EPYC).", "RPBE single point of a molecule in our DFT code, with a search for lower electronic states, 2 runs (29 to 57 atoms): 17 to 30 s each on 16 vCPUs (AMD EPYC).", "HSE06-D3(BJ) single point of a molecule in our DFT code, with a search for lower electronic states (57 atoms): 16 s on one H100.", "ωB97M-V single point of a molecule in our DFT code, with a search for lower electronic states (57 atoms): 43 s on one H100.", "r²SCAN+rVV10 single point of the bulk crystal in our DFT code, with a search for lower electronic states (30 atoms): 18 s on 16 vCPUs (AMD EPYC).", "rev-vdW-DF2 single point of the bulk crystal in our DFT code, with a search for lower electronic states (30 atoms): 11 s on 16 vCPUs (AMD EPYC).", "RPBE single point of the bulk crystal in our DFT code, with a search for lower electronic states (30 atoms): 10 s on 16 vCPUs (AMD EPYC).", "HSE06-D3(BJ) single point of the bulk crystal in our DFT code, with a search for lower electronic states (30 atoms): 23 s on one H200.", "ωB97M-V single point of the bulk crystal in our DFT code, with a search for lower electronic states (30 atoms): 36 s on one H200."]}